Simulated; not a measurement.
{"formula": "NaSn2(PO4)3", "space_group": "R-3c", "property": "point defect", "of": {"defect": "O vacancy", "site": ["O", "36f", 0.0222, 0.1887, 0.9146]}, "method": {"name": "DD-RSH-CAM supercell at one k-point, with the atoms held where r²SCAN left them after a search in PBEsol, and corrected for its size", "program": "VASP 6.6.1, with our DFT code for the band gap and the permittivities, and pydefect 0.10.1 for the correction", "known_error": "Seven anion vacancies' levels were 0.2 eV from measured ones on average."}, "notes": ["Charges from +2 to −2 were calculated, in a supercell of 108 atoms whose images lie 8.9 Å apart. There, at one mean-value k-point, away from Γ, VASP relaxed twelve defect structures with PBEsol, and then, with r²SCAN, the best at each charge that the defect held. A relaxation stops, often at its first step in the second functional, once it is predicted to gain under 4 meV more in the first or 8 meV in the second, and that gain is counted. One that runs out of steps may have up to 50 meV left. The size correction (after Kumagai and Oba) uses a static permittivity of 6.2 to 6.7 by axis. Of two sites it is on the one that is lowest at a charge of +2, by 0.31 eV in PBEsol. Its other charges were started only there, and on another site its levels may differ.", "The exact exchange is cut off at 7.0 Å, the radius of a sphere of the supercell's volume, but the nearest images lie only 8.9 Å apart. A bond's or an ion's electrons spread over an Å or two, so they partly exchange with their own copies, which lowers the valence band, and can put a level in DD-RSH-CAM too high in the gap by perhaps 0.2 eV.", "The remaining notes are on the crystal's structure and ground state.", "The gap in r²SCAN is typically 20 to 30% too narrow, by our tests."], "caution": "Some of these results are doubtful; see the notes after them.", "values": {"stable_charges": null, "transition_levels": null}, "structure": {"cell": {"a": 8.673, "c": 22.231}, "sites": [["Na", "6b", 0, 0, 0], ["Sn", "12c", 0, 0, 0.1452], ["P", "18e", 0.2926, 0, 0.25], ["O", "36f", 0.0182, 0.2053, 0.1929], ["O", "36f", 0.0222, 0.1887, 0.9146]], "relaxed_in": "r²SCAN", "starting_structure": "a calculated one from the Materials Project"}, "ground_state": {"method": "r²SCAN", "program": "our DFT code", "energy_above_hull_meV_per_atom": 0, "magnetic_order": "none"}, "notes_on_the_results": {"notes": ["VASP then ran DD-RSH-CAM on five of the defect's structures and on the perfect cell, with the atoms held. Those are the states that were stable in r²SCAN or might become so, and the hybrid hasn't tested any other charge. The valence-band top is the perfect cell's highest level, moved by r²SCAN's step from its k-point to the true top, and the gap of 8.3 eV is DD-RSH-CAM's by our DFT code. These values leave out spin–orbit coupling, which hardly changes the ground state's gap. DD-RSH-CAM's share of exact exchange falls from 100% at short range to 38% at long range, which is the inverse of the crystal's electronic permittivity, and is half way between at 0.3 Å.", "Its levels in DD-RSH-CAM aren't settled, since the exact exchange reaches too far for a supercell of this shape.", "Counting from the valence-band top, the study from r²SCAN's energies, in HSE06's gap of 5.4 eV, has (+2/0) at 2.34 eV; (0/−2) at 4.79 eV. That puts (+2/0) 3.02 eV and (0/−2) 0.57 eV below HSE06's conduction-band bottom. Not all of that study's levels are settled.", "These further numbers aren't settled. By DD-RSH-CAM's own states, at +2, +1, 0, −1 and −2, (+2/0) lies 4.07 eV below the conduction-band bottom, and (0/−2) lies 1.22 eV below the conduction-band bottom.", "Another form of this crystal is 1 meV per atom lower, so this one may be unstable to a distortion that this supercell can't hold."]}, "run_times": {"this_property": ["Our DFT code, r²SCAN DFPT permittivity and Born charges with their ground state (36 atoms, 25 k-points, further k-points of its own for the field's response): 22 s on 16 vCPUs (AMD EPYC).", "Our DFT code, RPA@r²SCAN dielectric matrix at one q-point with its ground state (36 atoms, 1 k-point, 2,014 empty bands, 150 eV screening cutoff): 66 s on 16 vCPUs (AMD EPYC).", "Our DFT code, DD-RSH-CAM single point (36 atoms, 16 k-points): 63 s on 16 vCPUs (Intel Xeon).", "Our DFT code, r²SCAN single point (36 atoms, 25 k-points): 17 s on 4 vCPUs (Intel Xeon).", "Our DFT code, HSE06 single point (36 atoms, 16 k-points): 93 s on 16 vCPUs (Intel Xeon).", "Our DFT code, r²SCAN single point with band energies (36 atoms, 50 k-points, bands at 4 k-points): 30 s on 16 vCPUs (Intel Xeon).", "Our DFT code, r²SCAN DFPT Γ-point phonons, permittivity and Born charges with their ground state (36 atoms, 25 k-points, further k-points of its own for the field's response): 47 s on 16 vCPUs (AMD EPYC).", "pydefect, finite-size charge corrections, 17 runs: 2 to 3 s each on 4 vCPUs, summing to 38 s.", "Its runs, timed or not, include those on the perfect crystal, and the semilocal search for the defect's structures."]}}